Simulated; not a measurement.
{"formula": "CaCo(PO4)2", "space_group": "C2/m", "property": "relaxed structure and formation energy", "method": {"name": "r²SCAN+U (U = 2.3 eV on Co)", "program": "dft", "known_error": "On oxides and halides with a U in our tests, it missed measured formation enthalpies by 0.03 eV per atom and volumes by 1% on average. Its competing phases and elements may have used any of our builds. Put on one zero, their energies agreed within 0.13 meV per atom in nine of ten, but about one magnetic run in fifty ended in another state."}, "notes": ["A learned potential took the relaxation's first steps, and DFT finished it. No distortion of lower symmetry was looked for, except any that an order of spins or orbitals brings, so the crystal may be unstable against one.", "The hull is built from a list of measured and predicted phases of these elements, in the same method. Most of those were relaxed by a learned potential and then loosely by DFT, which in a few left the potential's cell as it was.", "The energies of the metals with a U, and of O₂, F₂ and Cl₂, each have a shift that is fitted to measured formation enthalpies.", "The states at the Fermi level are averaged over about 0.1 eV.", "A label such as O1 counts that element's sites, in the structure's order.", "Through its 6 O, Ca shares edges with 2 Co, and corners with 6 P. Through its 6 O, Co shares edges with 2 Ca, and corners with 6 P. Through its 4 O, P shares corners with 3 Ca and 3 Co.", "The formation energy is relative to fcc Ca, Co's fitted energy, black P (measured enthalpies usually start from red P or else from white P, which lies higher) and O₂'s fitted energy.", "Our list of phases has no other structure of this formula, so none was compared.", "r²SCAN+U can choose the wrong magnetic order, or give one to a crystal that really has none."], "caution": "Some of these results are doubtful; see the notes after them.", "values": {"formation_energy_eV_per_atom": -2.302, "energy_above_hull_meV_per_atom": 103, "band_gap_eV": 0.0, "states_at_fermi_level_per_eV_per_atom": 0.25, "unenhanced_sommerfeld_coefficient_mJ_per_K2_per_mol_of_atoms": 0.6, "density_g_per_cm3": 3.34, "volume_Å3_per_atom": 11.99, "magnetic_order": "ferromagnetic", "kind_of_order_is_decided_in_this_method": true, "net_moment_μB_per_formula_unit": 3.0, "dimensions_of_bonding": 3, "is_polar": false, "nearest_neighbours_Å": {"P–O": 1.53, "Co–O": 1.84, "Ca–O": 2.35}, "neighbours": {"Ca": "6 O (2 at 2.35 and 4 at 2.41 Å) [CaO₆ octahedron, angles 69 to 111°; 4 more O at 3.15 Å]", "Co": "6 O (2 at 1.84 and 4 at 2.04 Å) [CoO₆ octahedron, uneven bonds, angles 83 to 97°]", "P": "4 O (1 at 1.53 and 3 at 1.54 Å)", "O1": "1 P at 1.54 Å and 1 Co at 1.84 Å (P–O–Co 140°)", "O2": "1 P at 1.53 Å and 1 Ca at 2.35 Å", "O3": "1 P at 1.54 Å, 1 Co at 2.04 Å (P–O–Co 132°) and 1 Ca at 2.41 Å"}, "shortest_distances_of_other_pairs_Å": {"Ca–Co": 3.49}, "lowest_mixture_of_other_formulas": [{"formula": "CaCoP2O7", "space_group": "P2_1/c", "share_of_atoms": 0.917, "formation_energy_eV_per_atom": -2.624, "structure_is_by_analogy": true}, {"formula": "O2", "share_of_atoms": 0.083}], "energy_above_that_mixture_meV_per_atom": 103}, "structure": {"cell": {"a": 7.834, "b": 5.276, "c": 6.972, "beta": 93.13}, "sites": [["Ca", "2a", 0, 0, 0], ["Co", "2c", 0, 0, 0.5], ["P", "4i", 0.3648, 0, 0.725], ["O", "4i", 0.2329, 0, 0.5529], ["O", "4i", 0.2876, 0, 0.9216], ["O", "8j", 0.0272, 0.2572, 0.2854]], "relaxed_in": "r²SCAN+U (U = 2.3 eV on Co)", "before_relaxation": {"source": "a calculated one from the Open Quantum Materials Database", "space_group": "C2/m", "cell": {"a": 7.764, "b": 5.255, "c": 6.876, "beta": 92.99}, "sites": [["Ca", "2a", 0, 0, 0], ["Co", "2c", 0, 0, 0.5], ["P", "4i", 0.3666, 0, 0.7266], ["O", "4i", 0.2368, 0, 0.548], ["O", "4i", 0.2885, 0, 0.9265], ["O", "8j", 0.0224, 0.256, 0.2845]]}}, "notes_on_the_results": {"notes": ["Occupations of the d shells' natural orbitals, out of 1 for each spin, with U = 2.3 eV on Co: Co, majority 1.00 × 3, 0.98, 0.94 and minority 1.00, 0.33, 0.27, 0.17, 0.14.", "The electrons with a U may settle in several states, and this is the lowest that a search found in this cell.", "Its Fermi level lies about 0.4 eV below a gap of about 0.9 eV, with 1 hole between them for every 12 atoms.", "The crystal comes out as a metal with its U, which suits insulators: a U favours moments, and an order of charges or orbitals that would open a gap can be missed."]}, "run_times": {"relaxation_and_ground_state": ["The learned potential PET-OMat, first guess at the structure, which DFT may not use (12 atoms): 10 s on 4 vCPUs (AMD EPYC).", "r²SCAN+U single point, 14 runs (12 atoms): from 10 s (147 k-points, light settings) to 20 s (60 k-points, spin-polarised) on 4 vCPUs (AMD EPYC), summing to 3.4 min.", "r²SCAN+U single point, 8 runs: from 9 s (24 atoms, 72 k-points, spin-polarised, light settings) to 22 s (12 atoms, 675 k-points, spin-polarised) on 16 vCPUs (AMD EPYC), summing to 1.9 min.", "r²SCAN+U search for the lowest filling of the orbitals, 2 runs (12 atoms, 18 k-points, spin-polarised, light settings): 11 to 48 s each on 4 vCPUs (AMD EPYC).", "r²SCAN+U relaxation, 2 runs (12 atoms, 288 k-points): 19 s (8 steps) and 24 s (spin-polarised, 7 steps) on 16 vCPUs (AMD EPYC).", "r²SCAN+U single point with band energies, 2 runs (12 atoms, 675 k-points, spin-polarised): 16 s (bands at 26 k-points) and 40 s (bands at 432 k-points) on 16 vCPUs (AMD EPYC).", "Together these used 76 vCPU-minutes."]}}